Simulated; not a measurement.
{"material": "amorphous Tb₀.₉Sc₀.₁O₁.₅ on 4H-SiC", "family": "amorphous insulators on GaN and silicon carbide", "design": {"channel": "4H-SiC", "host": "Tb", "guest": "Sc", "share": 0.1, "nitrogen": 0}, "what": "one cell of amorphous Tb₀.₉Sc₀.₁O₁.₅", "formula": "Sc4Tb36O60", "method": "Quenched from the melt with the learned potential PET-MAD, which also gave the vibrations, and relaxed with its cell in r²SCAN (our DFT code). The gap with vibrations is from one snapshot, so its difference from the gap at rest is noisy. A gap is at Γ. It passes over one filled level for every 20 anions, and up to as many empty ones that are spread over fewer than ten atoms. The optical permittivity is from r²SCAN in VASP.", "check_against_measurements": {"summary": "Barriers for holes were compared with 18 photoemission values from three groups, mostly of simple oxides on GaN. A change of insulator within one group's values was 0.63 eV off, against 1.03 eV for predicting no change, but among the metal oxides alone it was hardly better than predicting no change. Barriers for electrons failed the same check (1.6 eV off, no better than no change), and oxynitrides, the interface's own dipole and the other properties are unchecked.", "properties": {"barrier for holes": {"bar": "missed, with an error in a change of 0.63 eV, where 0.5 was allowed and predicting no change gives 1.03", "least_change_taken_as_resolved": "0.65 eV"}}, "failed": {"barrier for electrons": "an error in a change of 1.63 eV, against a bar of 0.50 and 1.60 for predicting no change"}}, "known_limit": "Against 12 measured cases on GaN and SiC, ten of this method's conduction edges were within about 0.8 eV, as often high as low. MgO's was about 3 eV too low, and that of an oxide of Al and Ti 1.5 eV too high. So a change in the barrier for electrons between insulators was no better than predicting none. Where our DFT code holds a lanthanide's 4f shell in the core, it uses pslibrary's PAW files with an added f projector. That projector was set by agreement with VASP, so a repeat in VASP isn't wholly independent.", "caveats": ["The learned potential treated Tb as Y. DFT has Tb with its 4f shell in the core, so the edges leave out any 4f levels.", "By our own rule, a cell is partly crystallised if its cations' strongest Bragg peak is over half a perfect crystal's. Glassy ones have 0.15 to 0.4 of it, and some lie between.", "The hybrid's gaps of these glasses can miss those of real films by about 2 eV either way. Silica's is 9.9 eV against a measured 8.9 (Afanas'ev and Stesmans, 2000), and MgO's barriers on GaN are 2.3 eV for holes and 0.1 for electrons, against a measured 1.2 and 2.8 (Supardan and colleagues, 2019)."], "quench_ps": 14.1, "partly_crystallised": true, "density_g_cm3": 7.451, "optical_permittivity_zz": 3.928, "gap_ev": {"r2scan": 3.928, "hse06": 4.928, "dielectric_dependent_pbe0": 5.7, "dielectric_dependent_pbe0_with_vibrations": 5.415}, "cations": {"Sc": {"anions_around": 5.0, "median_bond_angstrom": 2.054}, "Tb": {"anions_around": 6.083, "median_bond_angstrom": 2.299}}, "largest_force_left_ev_angstrom": 0.025, "structure_from_learned_potential": {"lattice_angstrom": [[11.457, 0.0, 0.0], [0.0, 11.457, 0.0], [0.0, 0.0, 11.457]], "sites_fractional": [["Tb", 0.4615, 0.0961, 0.1531], ["Tb", 0.1126, 0.2776, 0.7111], ["O", 0.7313, 0.6384, 0.7574], ["Sc", 0.0344, 0.2817, 0.2417], ["Tb", 0.9709, 0.4909, 0.4312], ["O", 0.8367, 0.5103, 0.2843], ["Tb", 0.2507, 0.3542, 0.4599], ["Tb", 0.7662, 0.0846, 0.1428], ["O", 0.1076, 0.4321, 0.3158], ["O", 0.1176, 0.135, 0.2006], ["Tb", 0.2902, 0.8489, 0.1433], ["O", 0.9229, 0.7862, 0.0365], ["Tb", 0.8141, 0.3172, 0.6727], ["Tb", 0.7028, 0.0454, 0.6411], ["O", 0.7852, 0.2329, 0.0176], ["O", 0.1288, 0.1561, 0.8829], ["O", 0.1484, 0.8649, 0.0159], ["Tb", 0.0077, 0.9167, 0.1519], ["O", 0.9168, 0.0357, 0.0378], ["O", 0.4515, 0.2933, 0.5327], ["Tb", 0.6055, 0.7325, 0.648], ["Tb", 0.3701, 0.3803, 0.9215], ["Tb", 0.3938, 0.1355, 0.6385], ["O", 0.4278, 0.7849, 0.0126], ["O", 0.0655, 0.9429, 0.4823], ["O", 0.4499, 0.2557, 0.7945], ["O", 0.9501, 0.328, 0.814], ["O", 0.6664, 0.3835, 0.7703], ["Tb", 0.041, 0.75, 0.8971], ["O", 0.5213, 0.5964, 0.2764], ["Tb", 0.1569, 0.5816, 0.654], ["O", 0.8254, 0.4727, 0.5561], ["Sc", 0.4738, 0.4351, 0.1881], ["O", 0.3167, 0.0287, 0.0376], ["Sc", 0.8624, 0.6202, 0.6467], ["Tb", 0.8903, 0.1273, 0.4192], ["Tb", 0.5085, 0.9143, 0.882], ["Tb", 0.0266, 0.4624, 0.9316], ["O", 0.475, 0.7893, 0.5065], ["Tb", 0.9179, 0.1463, 0.8898], ["O", 0.1726, 0.9171, 0.2732], ["O", 0.1366, 0.6087, 0.0051], ["Tb", 0.345, 0.6555, 0.9024], ["Tb", 0.1929, 0.0709, 0.3907], ["Tb", 0.6255, 0.2366, 0.9054], ["Tb", 0.5821, 0.2284, 0.4095], ["O", 0.3669, 0.5196, 0.0633], ["O", 0.9925, 0.5995, 0.7763], ["O", 0.2438, 0.706, 0.5283], ["O", 0.1044, 0.3594, 0.0853], ["O", 0.5919, 0.061, 0.006], ["O", 0.8662, 0.9876, 0.2839], ["O", 0.2589, 0.688, 0.2711], ["O", 0.8488, 0.4996, 0.0206], ["O", 0.7526, 0.1551, 0.7853], ["O", 0.0892, 0.4153, 0.573], ["O", 0.6731, 0.6713, 0.0411], ["Tb", 0.3305, 0.8299, 0.6431], ["Tb", 0.1268, 0.7738, 0.3952], ["O", 0.8611, 0.2376, 0.2524], ["O", 0.8378, 0.964, 0.5414], ["Tb", 0.2029, 0.9806, 0.8775], ["O", 0.363, 0.986, 0.7729], ["O", 0.963, 0.1498, 0.6539], ["O", 0.2146, 0.7331, 0.7805], ["O", 0.3195, 0.4916, 0.5731], ["Tb", 0.5589, 0.7419, 0.1658], ["Tb", 0.468, 0.9571, 0.4079], ["O", 0.7583, 0.708, 0.5235], ["O", 0.9716, 0.7533, 0.2801], ["O", 0.7468, 0.2132, 0.5176], ["O", 0.6173, 0.0985, 0.2724], ["O", 0.0568, 0.2158, 0.4054], ["O", 0.0072, 0.6532, 0.5241], ["O", 0.202, 0.4186, 0.8244], ["O", 0.459, 0.9017, 0.2241], ["O", 0.7164, 0.7411, 0.2795], ["O", 0.5971, 0.394, 0.0334], ["Tb", 0.2077, 0.5264, 0.1737], ["Tb", 0.8397, 0.8285, 0.3962], ["O", 0.345, 0.4438, 0.3094], ["O", 0.0381, 0.9229, 0.7869], ["O", 0.4653, 0.5186, 0.8346], ["O", 0.2287, 0.2003, 0.5815], ["Tb", 0.3892, 0.6138, 0.4283], ["O", 0.6334, 0.9056, 0.7409], ["Tb", 0.8427, 0.6602, 0.1417], ["Tb", 0.6719, 0.5369, 0.9073], ["Tb", 0.7609, 0.3767, 0.1506], ["Sc", 0.9924, 0.9817, 0.6313], ["O", 0.3852, 0.2717, 0.0884], ["O", 0.4552, 0.755, 0.7712], ["O", 0.3171, 0.9789, 0.5203], ["O", 0.549, 0.0702, 0.5372], ["Tb", 0.6808, 0.5669, 0.3923], ["O", 0.5541, 0.5594, 0.5373], ["O", 0.6155, 0.3784, 0.2889], ["Tb", 0.4933, 0.4279, 0.6612], ["Tb", 0.2096, 0.1951, 0.0571], ["O", 0.3756, 0.124, 0.3316]]}, "structure_after_r2scan": {"lattice_angstrom": [[11.592, -0.176, -0.326], [-0.176, 11.82, 0.102], [-0.326, 0.102, 11.172]], "sites_fractional": [["Tb", 0.4633, 0.0994, 0.1527], ["Tb", 0.1088, 0.2733, 0.7114], ["O", 0.7389, 0.632, 0.7559], ["Sc", 0.0343, 0.2778, 0.2413], ["Tb", 0.969, 0.4862, 0.4273], ["O", 0.8323, 0.5163, 0.28], ["Tb", 0.2472, 0.3517, 0.462], ["Tb", 0.764, 0.0897, 0.136], ["O", 0.1057, 0.4271, 0.316], ["O", 0.111, 0.1337, 0.2006], ["Tb", 0.2919, 0.8501, 0.1465], ["O", 0.9238, 0.7847, 0.0224], ["Tb", 0.8036, 0.3249, 0.6688], ["Tb", 0.7107, 0.046, 0.6414], ["O", 0.7897, 0.2407, 0.0162], ["O", 0.1256, 0.1519, 0.884], ["O", 0.148, 0.8685, 0.013], ["Tb", 0.0047, 0.9171, 0.1414], ["O", 0.9028, 0.0321, 0.0273], ["O", 0.4451, 0.2922, 0.5317], ["Tb", 0.6146, 0.7361, 0.6488], ["Tb", 0.3708, 0.3805, 0.9226], ["Tb", 0.3946, 0.1354, 0.6429], ["O", 0.4268, 0.7943, 0.015], ["O", 0.057, 0.9353, 0.4748], ["O", 0.4441, 0.2582, 0.7975], ["O", 0.9488, 0.3303, 0.8054], ["O", 0.6623, 0.3849, 0.7657], ["Tb", 0.0497, 0.7449, 0.8939], ["O", 0.5179, 0.5995, 0.2774], ["Tb", 0.1596, 0.5726, 0.6578], ["O", 0.8189, 0.4777, 0.5479], ["Sc", 0.4704, 0.4399, 0.1967], ["O", 0.3067, 0.0357, 0.0486], ["Sc", 0.8643, 0.6185, 0.6429], ["Tb", 0.8855, 0.1286, 0.4177], ["Tb", 0.5246, 0.9109, 0.8842], ["Tb", 0.0163, 0.4632, 0.9315], ["O", 0.4703, 0.7903, 0.5107], ["Tb", 0.9138, 0.156, 0.8881], ["O", 0.1774, 0.9163, 0.2732], ["O", 0.1228, 0.6056, 0.0141], ["Tb", 0.3638, 0.6533, 0.9054], ["Tb", 0.1895, 0.0672, 0.39], ["Tb", 0.6223, 0.2412, 0.9024], ["Tb", 0.5768, 0.2311, 0.411], ["O", 0.3652, 0.519, 0.0638], ["O", 0.9964, 0.594, 0.7729], ["O", 0.2457, 0.6986, 0.5326], ["O", 0.1, 0.3545, 0.0838], ["O", 0.5929, 0.0653, 0.0053], ["O", 0.8649, 0.9901, 0.2789], ["O", 0.2577, 0.6885, 0.2714], ["O", 0.8407, 0.5014, 0.0191], ["O", 0.745, 0.1652, 0.7826], ["O", 0.0878, 0.4083, 0.5714], ["O", 0.6608, 0.6723, 0.0372], ["Tb", 0.3326, 0.8242, 0.6501], ["Tb", 0.1286, 0.7727, 0.3938], ["O", 0.8637, 0.2434, 0.254], ["O", 0.8361, 0.9642, 0.5386], ["Tb", 0.21, 0.9871, 0.8776], ["O", 0.3741, 0.9811, 0.7815], ["O", 0.9588, 0.137, 0.6656], ["O", 0.2259, 0.7163, 0.7853], ["O", 0.3183, 0.4889, 0.5733], ["Tb", 0.5594, 0.7456, 0.1706], ["Tb", 0.461, 0.9582, 0.4161], ["O", 0.7636, 0.7132, 0.5246], ["O", 0.9708, 0.7611, 0.2717], ["O", 0.7476, 0.2133, 0.5149], ["O", 0.6262, 0.1204, 0.2688], ["O", 0.0578, 0.208, 0.4081], ["O", 0.0092, 0.6441, 0.5178], ["O", 0.1988, 0.4163, 0.8262], ["O", 0.4679, 0.9072, 0.2271], ["O", 0.7229, 0.7384, 0.2769], ["O", 0.5942, 0.3894, 0.0309], ["Tb", 0.2067, 0.5244, 0.175], ["Tb", 0.8497, 0.8322, 0.3946], ["O", 0.3448, 0.4446, 0.3128], ["O", 0.063, 0.9034, 0.7691], ["O", 0.4692, 0.5161, 0.8345], ["O", 0.2269, 0.1952, 0.5878], ["Tb", 0.3877, 0.6157, 0.432], ["O", 0.646, 0.9045, 0.7425], ["Tb", 0.8395, 0.6637, 0.1349], ["Tb", 0.6686, 0.5359, 0.9057], ["Tb", 0.7562, 0.3783, 0.1554], ["Sc", 0.9958, 0.9785, 0.6275], ["O", 0.3861, 0.2751, 0.0969], ["O", 0.4693, 0.7529, 0.7754], ["O", 0.3129, 0.9751, 0.5262], ["O", 0.5481, 0.0753, 0.5436], ["Tb", 0.6833, 0.569, 0.3943], ["O", 0.5543, 0.5658, 0.54], ["O", 0.6155, 0.3885, 0.2986], ["Tb", 0.491, 0.4294, 0.6581], ["Tb", 0.208, 0.1992, 0.0618], ["O", 0.3776, 0.1184, 0.3324]]}, "run_times": ["r²SCAN and HSE06 on the channel's crystal in our DFT code (8 atoms): 8 s on 16 vCPUs (Intel Xeon).", "melt, quench and vibrations of the glass with PET-MAD, 6 runs (100 atoms): 1,042 to 1,573 s each on 4 vCPUs (AMD EPYC, Intel Xeon).", "r²SCAN relaxation of the glass in our DFT code, 6 runs (100 atoms): 205 to 774 s each on 16 vCPUs (Intel Xeon).", "levels of the glass in our DFT code, once with HSE06 and twice with dielectric-dependent PBE0, 6 runs (100 atoms): 378 to 716 s each on 16 vCPUs (Intel Xeon).", "melt and quench of the insulator on the channel with PET-MAD, 10 runs (275 atoms): 1,045 to 3,206 s each on 16 vCPUs (AMD EPYC, Intel Xeon).", "r²SCAN relaxation of the stack in our DFT code, 10 runs (371 atoms): 360 to 822 s each on 16 vCPUs (Intel Xeon)."]}